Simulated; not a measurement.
{"title": "H₂O(g) → OH* + H*, at the two atoms of one dimer (bare As and bare As) on GaAs(001)-β2(2×4)", "sort": "dissociative adsorption", "process": "epitaxy on GaAs from the vapour, or its doping, pretreatment or contamination", "equation": "H₂O(g) → OH* + H*", "surface": "GaAs(001)-β2(2×4): two As dimers on top and one in a trench. It is clean. The site is the two atoms of one dimer (As and As), which are bare. That dimer is a top one. In the equation, * marks a group on the surface.", "molecules": ["water"], "series": [{"series": "dissociative adsorption, as the reaction changes (crystal: GaAs; face: (001)-β2(2×4); cover of the other sites: none; at the two atoms of one dimer (bare As and bare As))", "what_changes": "the reaction", "here": "H₂O(g) → OH* + H*"}, {"series": "dissociative adsorption, as the face changes (reaction: H₂O(g) → OH* + H*; crystal: GaAs; cover of the other sites: none)", "what_changes": "the face", "here": "(001)-β2(2×4), at the two atoms of one dimer (bare As and bare As)"}, {"series": "dissociative adsorption, as the crystal changes (reaction: H₂O(g) → OH* + H*; face: (001)-β2(2×4); cover of the other sites: none; at the two atoms of one dimer (bare As and bare As))", "what_changes": "the crystal", "here": "GaAs"}, {"series": "dissociative adsorption, as the site changes (reaction: H₂O(g) → OH* + H*; crystal: GaAs; face: (001)-β2(2×4); cover of the other sites: none)", "what_changes": "the site", "here": "at the two atoms of one dimer (bare As and bare As)"}], "method": {"slab": "The slab has 7 atomic layers, and was built at the bulk's r²SCAN+rVV10 lattice constants. Its lowest two layers are held, as is the underside's ending of H on three dangling bonds in four. The top's reconstruction and cover were chosen, and weren't tested against others. For this record DFT relaxed all but the 56 held atoms of the slab's 124 (Ga₄₄As₅₆H₂₄), in a periodic cell of 15.97 by 15.97 Å at 90° (2.55 nm²) that is 25 Å high.", "dft": "Plane-wave PAW DFT in our DFT code, with a cutoff of 540 eV (around which the plane waves fade out), the single k-point (0.25, 0.25), Gaussian smearing of 0.02 eV and a dipole correction. Each gas is one molecule in a box, at the same cutoff. Structures were converged on r²SCAN+rVV10's own forces, to 0.03 eV/Å unless a doubt says otherwise, by our optimiser, in which a learned potential only chooses the next point. Each energy is then a single point with a search for lower electronic states, magnetic ones included. The values in HSE06-D3(BJ), rev-vdW-DF2, RPBE and ωB97M-V are such single points on r²SCAN+rVV10's structures, and not those methods' own minima or saddles. RPBE has no dispersion term, so can put a state that dispersion binds, as it does a large adsorbed molecule, far too high.", "search": "Paths were searched with the potential PET-MAD (PET-MAD-S 1.6, learned from r²SCAN without spin), with D3(BJ) added. From 2 choices of reacting atoms it relaxed 112 poses with the bonds half made, tried to climb from 16 of them to saddles, and drove the bonds from 10 other starts, and found 26 paths, repeats included. 3 of the lowest paths were then tried in DFT. The record gives one that runs downhill from the gas if there is one, and otherwise the lowest, preferring those without side reactions. Each saddle has a negative curvature in DFT, and was followed down on both sides. A lower path, or another reaction altogether, may exist. Any barrier between the gas and the path's start wasn't searched for in DFT.", "zero_point_terms": "They are harmonic, from the vibrations of 9 atoms at and around the reacting bonds, with all the others held. Each is for r²SCAN+rVV10's own states, and needn't suit a method whose value is between others.", "warnings": "The optimiser's points go through the program's interface for dynamics, which can warn of a trajectory's energy whenever the search jumps to an unrelated structure. A real change of electronic state at a given structure shows against its single point, and is then listed as a doubt."}, "known_errors": ["This sort of step missed our check against measurements. Against 3 measured activation energies of hydrides' and HCl's sticking on Si(001) and Ge(001), with zero-point terms added and the lowest of our mechanisms for each, r²SCAN+rVV10 was off by 0.33 eV on average (98% of their mean size), and too low in each. On the same structures the error was 0.26 eV (77%) in HSE06-D3(BJ), 0.21 eV (62%) in rev-vdW-DF2, 0.19 eV (57%) in RPBE. An apparent activation energy of sticking is only a rough measure of the saddle's energy from the gas.", "In 94 random steps of this kind, a second search with two to four times the tries found a path more than 0.1 eV lower, or one with no barrier, in 6, where barriers averaged 1.0 eV. Six slower ones hadn't ended, and neither search can find a mechanism that wasn't among its routes.", "On our structures, mostly of non-metals, VASP's single points repeated 133 of r²SCAN+rVV10's barriers to 0.008 eV on average (1% of their mean size), and 159 reaction energies to 0.012 eV (1%). A finer k-mesh moved such values by under 0.01 eV on average (under 1%), and by 0.17 eV at most.", "Energies are electronic ones, extrapolated to no smearing, with no zero-point, thermal or entropy terms and no spin–orbit coupling. They hold for this slab and coverage, and the slab's size wasn't varied for this case."], "reacting_bonds": {"site_and_mechanism": "OH goes to a surface As atom and H to the other", "bonds_to_form": ["O125–As6", "H126–As4"], "bonds_to_break": ["O125–H126"], "bonds_free_to_break_or_stay": ["As4–As6"]}, "outcome": "One saddle was found on the path.", "values": [{"quantity": "barrier", "definition": "The energy of the saddle less that of the path's start.", "eV": {"r²SCAN+rVV10": 3.0, "HSE06-D3(BJ)": 3.1, "rev-vdW-DF2": 2.61, "RPBE": 2.52, "ωB97M-V": 3.36}, "agreement": "The slab's 4 methods with dispersion span 0.75 eV, or 25% of r²SCAN+rVV10's value.", "zero_point_term_to_add_eV": {"r²SCAN+rVV10": -0.17}}, {"quantity": "saddle's energy from the gas", "definition": "The energy of the saddle less that of the reactants apart. It's negative where the saddle lies below the gas's level.", "eV": {"r²SCAN+rVV10": 2.11, "HSE06-D3(BJ)": 2.27, "rev-vdW-DF2": 1.93, "RPBE": 2.23, "ωB97M-V": 2.49}, "agreement": "The slab's 4 methods with dispersion agree on the sign, and span 0.56 eV, or 27% of r²SCAN+rVV10's value. RPBE, without dispersion, has the same sign as r²SCAN+rVV10.", "zero_point_term_to_add_eV": {"r²SCAN+rVV10": -0.08}}, {"quantity": "reverse barrier", "definition": "The energy of the saddle less that of the path's end.", "eV": {"r²SCAN+rVV10": 1.05, "HSE06-D3(BJ)": 1.07, "rev-vdW-DF2": 0.88, "RPBE": 0.78, "ωB97M-V": 1.43}, "agreement": "The slab's 4 methods with dispersion span 0.55 eV, or 52% of r²SCAN+rVV10's value.", "zero_point_term_to_add_eV": {"r²SCAN+rVV10": -0.08}}, {"quantity": "adsorption energy", "definition": "The energy of the path's start less that of the reactants apart. It's negative where the gas binds, before it reacts. Only places near the reacting sites were searched.", "eV": {"r²SCAN+rVV10": -0.89, "HSE06-D3(BJ)": -0.83, "rev-vdW-DF2": -0.67, "RPBE": -0.29, "ωB97M-V": -0.86}, "agreement": "The slab's 4 methods with dispersion agree on the sign, and span 0.22 eV, or 25% of r²SCAN+rVV10's value. RPBE, without dispersion, has the same sign as r²SCAN+rVV10.", "zero_point_term_to_add_eV": {"r²SCAN+rVV10": 0.09}}, {"quantity": "reaction energy", "definition": "The energy of the path's end less that of the reactants apart. It's negative where the step releases energy. The product is the minimum in which this path ends, and may not be the lowest.", "eV": {"r²SCAN+rVV10": 1.06, "HSE06-D3(BJ)": 1.2, "rev-vdW-DF2": 1.06, "RPBE": 1.45, "ωB97M-V": 1.07}, "agreement": "The slab's 4 methods with dispersion agree on the sign, and span 0.14 eV, or 13% of r²SCAN+rVV10's value. RPBE, without dispersion, has the same sign as r²SCAN+rVV10.", "zero_point_term_to_add_eV": {"r²SCAN+rVV10": -0.01}}, {"quantity": "reaction energy to the lowest product found", "definition": "The same equation's energy, to the lowest product of a separate search over sites and conformers, which was built by rule and relaxed by DFT. No path to that product was calculated. This case's series take this value. Its route or site, before it relaxed: OH goes to a surface As atom and H to the other. In it As4 is bonded to O125, Ga14 and Ga13; As6 is bonded to H126, Ga17 and Ga16; O125 is bonded to H127 and As4; H126 is bonded to As6.", "eV": {"r²SCAN+rVV10": 0.28, "HSE06-D3(BJ)": 0.38, "rev-vdW-DF2": 0.38, "RPBE": 0.81, "ωB97M-V": 0.17}, "agreement": "The slab's 4 methods with dispersion agree on the sign, and span 0.21 eV, or 75% of r²SCAN+rVV10's value. RPBE, without dispersion, has the same sign as r²SCAN+rVV10."}], "rate_constants": {"about": "log₁₀ of rates in s⁻¹ over one saddle at one site, by harmonic transition-state theory. Each takes its method's energies, and r²SCAN+rVV10's quantum vibrations of the atoms that the zero-point terms cover, with those under 50 cm⁻¹ raised to that. The spread is that of the methods with dispersion. It isn't the whole error, since tunnelling, other paths, anharmonic motion and the other atoms' entropy are left out. None is given where a barrier is too low for the theory, or from a molecule that the method binds by under 3kT. They haven't been checked against measurements, and aren't rates of growth or etching.", "tables": [{"of": "From the gas over the saddle. It's for a free site and an ideal gas at 1 Torr, and holds while adsorbed molecules mostly desorb again. None is given where they would mostly fill the site.", "rates": [{"celsius": 400, "log10_per_second": {"r²SCAN+rVV10": -12.2, "HSE06-D3(BJ)": -13.4, "rev-vdW-DF2": -10.9, "RPBE": -13.1, "ωB97M-V": -15.1}, "spread_in_decades": 4.2}, {"celsius": 550, "log10_per_second": {"r²SCAN+rVV10": -9.4, "HSE06-D3(BJ)": -10.3, "rev-vdW-DF2": -8.3, "RPBE": -10.1, "ωB97M-V": -11.7}, "spread_in_decades": 3.4}, {"celsius": 700, "log10_per_second": {"r²SCAN+rVV10": -7.4, "HSE06-D3(BJ)": -8.2, "rev-vdW-DF2": -6.4, "RPBE": -8.0, "ωB97M-V": -9.3}, "spread_in_decades": 2.9}]}, {"of": "From the path's start over the saddle. The molecule can desorb instead, so this doesn't rank gases by how readily they react.", "rates": [{"celsius": 400, "log10_per_second": {"r²SCAN+rVV10": -8.0, "HSE06-D3(BJ)": -8.8, "rev-vdW-DF2": -5.0, "RPBE": -4.4, "ωB97M-V": -10.7}, "spread_in_decades": 5.7}, {"celsius": 550, "log10_per_second": {"r²SCAN+rVV10": -4.1, "HSE06-D3(BJ)": -4.7, "rev-vdW-DF2": -1.7, "RPBE": null, "ωB97M-V": -6.3}, "spread_in_decades": 4.6}, {"celsius": 700, "log10_per_second": {"r²SCAN+rVV10": -1.4, "HSE06-D3(BJ)": -1.9, "rev-vdW-DF2": 0.7, "RPBE": null, "ωB97M-V": -3.2}, "spread_in_decades": 3.9}]}, {"of": "Backwards from the path's end over the saddle.", "rates": [{"celsius": 400, "log10_per_second": {"r²SCAN+rVV10": 6.0, "HSE06-D3(BJ)": 5.8, "rev-vdW-DF2": 7.3, "RPBE": 8.0, "ωB97M-V": 3.2}, "spread_in_decades": 4.1}, {"celsius": 550, "log10_per_second": {"r²SCAN+rVV10": 7.4, "HSE06-D3(BJ)": 7.2, "rev-vdW-DF2": 8.4, "RPBE": 9.0, "ωB97M-V": 5.1}, "spread_in_decades": 3.3}, {"celsius": 700, "log10_per_second": {"r²SCAN+rVV10": 8.3, "HSE06-D3(BJ)": 8.2, "rev-vdW-DF2": 9.2, "RPBE": 9.7, "ωB97M-V": 6.4}, "spread_in_decades": 2.8}]}]}, "states": {"about": "All of these are r²SCAN+rVV10's, unless a key names another method. An atom's number is its place in the cell, and a bonded neighbour is any atom within about 1.3 times the sum of the covalent radii, which at a saddle can be a mere contact. Energies count from the surface before the step, with any arriving gas far away. An imaginary wavenumber is from DFT's curvature along a direction that the optimiser's model gave, so its size is a lower limit. Stiff vibrations are the harmonic ones above 1300 cm⁻¹, of the atoms around the reacting bonds alone. Bader's charges are left out where their basins were doubtful, and on a slab with covalent bonds between like atoms, where their signs can mislead. Löwdin's are on another scale, and are too positive by the electrons that their orbitals miss, as their mean shows. A slab's gap and edges are those of the whole thin slab at its k-points, surface states and underside included, so they aren't the material's own. Those points omit Γ, so they can overstate even the slab's gap, and serve only to compare states. Where a molecule has no bound empty level, its LUMO is a state of its box. The dipole is the whole cell's, and is positive where its positive end is on top.", "in_order": [{"state": "the surface before the step", "is": "a minimum", "lengths_Å": {"As4–As6": 2.51}, "bonded_neighbours_Å": {"As4": "Ga14 2.39, Ga13 2.52, As6 2.51", "As6": "Ga17 2.39, Ga16 2.52, As4 2.51"}, "loewdin_charges_e": {"As4": -0.03, "As6": -0.03, "mean of all atoms": 0.03}, "gap_eV": {"r²SCAN+rVV10": 1.57, "HSE06-D3(BJ)": 2.01}, "band_edges_from_the_vacuum_eV": {"r²SCAN+rVV10": {"highest_filled": -5.35, "lowest_empty": -3.77}, "HSE06-D3(BJ)": {"highest_filled": -5.56, "lowest_empty": -3.55}}, "dipole_e_Å": -0.84}, {"state": "the arriving gas", "is": "a molecule of H₂O", "lengths_Å": {"O125–H126": 0.96}, "stiff_vibrations_per_cm": [1642, 3812, 3915], "bonded_neighbours_Å": {"O125": "H126 0.96, H127 0.96", "H126": "O125 0.96"}, "loewdin_charges_e": {"O125": -0.73, "H126": 0.43, "mean of all atoms": 0.04}, "homo_lumo_gap_eV": {"r²SCAN+rVV10": 7.22, "HSE06-D3(BJ)": 7.97}}, {"state": "the path's start", "is": "a minimum", "energy_eV": -0.89, "lengths_Å": {"O125–As6": 3.68, "H126–As4": 5.69, "O125–H126": 0.97, "As4–As6": 2.51}, "stiff_vibrations_per_cm": [1619, 3506, 3651], "bonded_neighbours_Å": {"As4": "Ga14 2.39, Ga13 2.53, As6 2.51", "As6": "Ga17 2.42, Ga16 2.50, As4 2.51", "O125": "H126 0.97, H127 0.98, Ga17 2.14", "H126": "O125 0.97"}, "loewdin_charges_e": {"As4": -0.03, "As6": -0.06, "O125": -0.59, "H126": 0.42, "mean of all atoms": 0.03}, "gap_eV": {"r²SCAN+rVV10": 1.61, "HSE06-D3(BJ)": 2.05}, "dipole_e_Å": -0.82, "other_bonds_since_the_reactants": "Ga17–O125 formed"}, {"state": "the saddle", "is": "a saddle", "energy_eV": 2.11, "lengths_Å": {"O125–As6": 2.04, "H126–As4": 1.61, "O125–H126": 1.56, "As4–As6": 2.47}, "angles_deg": {"H126–O125–As6": 87, "As4–As6–O125": 75, "O125–H126–As4": 122, "As6–As4–H126": 72}, "imaginary_wavenumber_per_cm": 937, "stiff_vibrations_per_cm": [1599, 3761], "bonded_neighbours_Å": {"As4": "H126 1.61, Ga14 2.40, Ga13 2.54, As6 2.47", "As6": "O125 2.04, Ga17 2.44, Ga16 2.95, As4 2.47", "O125": "H127 0.97, As6 2.04", "H126": "As4 1.61"}, "loewdin_charges_e": {"As4": 0.06, "As6": 0.31, "O125": -0.7, "H126": 0.17, "mean of all atoms": 0.03}, "gap_eV": {"r²SCAN+rVV10": 1.5, "HSE06-D3(BJ)": 1.93}, "dipole_e_Å": -0.57, "other_bonds_since_the_reactants": "Ga16–Ga17 formed"}, {"state": "the path's end", "is": "a minimum", "energy_eV": 1.06, "lengths_Å": {"O125–As6": 1.94, "H126–As4": 1.51, "O125–H126": 3.43, "As4–As6": 2.46}, "stiff_vibrations_per_cm": [2170, 3750], "bonded_neighbours_Å": {"As4": "H126 1.51, Ga14 2.44, Ga13 2.55, As6 2.46", "As6": "O125 1.94, As4 2.46, Ga17 2.59", "O125": "H127 0.97, As6 1.94, Ga14 2.13", "H126": "As4 1.51"}, "loewdin_charges_e": {"As4": 0.09, "As6": 0.35, "O125": -0.63, "H126": 0.04, "mean of all atoms": 0.03}, "gap_eV": {"r²SCAN+rVV10": 1.45, "HSE06-D3(BJ)": 1.89}, "dipole_e_Å": -0.35, "other_bonds_since_the_reactants": "Ga14–O125 and Ga16–Ga17 formed, and As6–Ga16 parted"}]}, "structures": {"about": "Positions in Å of the reacting groups and the atoms that hold them, with the vacuum along +z. The slab is periodic in its plane, so two bonded atoms may be printed a cell apart. The minima and saddles are r²SCAN+rVV10's.", "the path's start": "As4 8.05 6.74 15.61; As6 8.06 9.25 15.62; Ga13 6.10 6.19 14.11; Ga14 9.47 6.13 13.80; Ga16 6.12 9.77 14.13; Ga17 9.72 9.82 13.96; O125 11.63 9.80 14.92; H126 12.12 10.64 14.79; H127 12.23 9.14 14.53", "the saddle": "As4 8.03 6.59 15.36; As6 8.32 8.93 16.09; Ga13 5.92 6.12 14.03; Ga14 9.66 6.09 13.67; Ga16 6.37 9.83 14.06; Ga17 9.14 9.83 13.97; O125 9.39 7.84 17.45; H126 8.69 6.58 16.83; H127 9.11 8.09 18.34", "the path's end": "As4 8.04 6.43 15.31; As6 9.61 8.17 16.07; Ga13 5.89 6.16 13.97; Ga14 9.88 6.09 13.74; Ga16 6.40 9.87 13.97; Ga17 8.95 9.67 14.06; O125 10.99 7.09 15.25; H126 8.24 5.40 16.40; H127 11.43 6.58 15.94"}, "run_times": ["relaxations with the learned potential PET-MAD and D3(BJ) (124 atoms): 31 s on 8 vCPUs (AMD EPYC).", "search for the step's paths with the learned potential PET-MAD and D3(BJ) (127 atoms): 819 s on 16 vCPUs (AMD EPYC).", "r²SCAN+rVV10 relaxation in our DFT code, with the learned potential PET-MAD choosing the steps, 10 runs (124 to 127 atoms): 140 to 364 s each on 16 vCPUs (AMD EPYC, Intel Xeon).", "r²SCAN+rVV10 single point in our DFT code, with a search for lower electronic states, 13 runs (124 to 127 atoms): 201 to 459 s each on 16 vCPUs (AMD EPYC, Intel Xeon, Intel Xeon 6975P-C).", "r²SCAN+rVV10 relaxation of a molecule in our DFT code, with the learned potential PET-MAD choosing the steps (3 atoms): 17 s on 8 vCPUs (AMD EPYC).", "r²SCAN+rVV10 single point of a molecule in our DFT code, with a search for lower electronic states (3 atoms): 13 s on 8 vCPUs (AMD EPYC).", "r²SCAN+rVV10 search for saddles and their ends in our DFT code, with the learned potential PET-MAD choosing the steps (127 atoms): 3,153 s on 16 vCPUs (AMD EPYC).", "search for the lowest product with the learned potential PET-MAD and D3(BJ) (127 atoms): 467 s on 16 vCPUs (Intel Xeon).", "rev-vdW-DF2 single point in our DFT code, with a search for lower electronic states, 2 runs (124 to 127 atoms): 163 to 230 s each on 16 vCPUs (AMD EPYC, Intel Xeon 6975P-C).", "RPBE single point in our DFT code, with a search for lower electronic states, 2 runs (124 to 127 atoms): 123 to 292 s each on 16 vCPUs (AMD EPYC, Intel Xeon).", "HSE06-D3(BJ) single point in our DFT code, with a search for lower electronic states, 2 runs (124 to 127 atoms): 43 to 48 s each on one H100.", "ωB97M-V single point in our DFT code, with a search for lower electronic states, 2 runs (124 to 127 atoms): 127 to 137 s each on one H100.", "rev-vdW-DF2 single point of a molecule in our DFT code, with a search for lower electronic states (3 atoms): 9 s on 8 vCPUs (AMD EPYC).", "RPBE single point of a molecule in our DFT code, with a search for lower electronic states (3 atoms): 5 s on 8 vCPUs (AMD EPYC).", "HSE06-D3(BJ) single point of a molecule in our DFT code, with a search for lower electronic states (3 atoms): 10 s on 8 vCPUs (AMD EPYC).", "ωB97M-V single point of a molecule in our DFT code, with a search for lower electronic states (3 atoms): 30 s on 8 vCPUs (AMD EPYC).", "rev-vdW-DF2 single points on 3 structures in our DFT code, with a search for lower electronic states (127 atoms): 575 s on 16 vCPUs (AMD EPYC).", "RPBE single points on 3 structures in our DFT code, with a search for lower electronic states (127 atoms): 866 s on 16 vCPUs (Intel Xeon).", "HSE06-D3(BJ) single points on 3 structures in our DFT code, with a search for lower electronic states (127 atoms): 122 s on one H100.", "ωB97M-V single points on 3 structures in our DFT code, with a search for lower electronic states (127 atoms): 401 s on one H100.", "r²SCAN+rVV10 force constants by finite differences in our DFT code, 4 runs (124 to 127 atoms): 1,277 to 1,921 s each on 16 vCPUs (AMD EPYC, Intel Xeon, Intel Xeon 6975P-C).", "r²SCAN+rVV10 force constants by finite differences in our DFT code (3 atoms): 33 s on 8 vCPUs (AMD EPYC)."]}